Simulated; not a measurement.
{"formula": "Sc8InGa2", "space_group": "Immm", "property": "orbital make-up of the electronic states", "method": {"name": "r²SCAN, with Löwdin's projections of the states", "program": "our DFT code", "known_error": "In our tests on 61 crystals, our DFT code and VASP agreed within 0.05 eV on a centre and 1 point on a share nine times in ten, but another choice of orbitals often changes a share by 10 to 60% of itself, and typically moves a centre by 0.1 eV, or by 0.3 for an early metal's d and 0.7 for a metal's p."}, "notes": ["Our DFT code projects the states on free atoms' orbitals, made orthogonal by Löwdin's method, and our own script averages over energy, so counts and shares are approximate.", "A shell's centre is the mean energy of the middle 80% of its filled states, over all its element's atoms, and its marks are the means around their 10% and 90% points. Its count includes its share of the bonds, so a formally empty shell has one too.", "Energies are from the Fermi level, and states are counted down to −17 eV. A shell may have gaps between its marks, so its centre is a mean and needn't be a level. Weight in a distant band can pull a mark far out, and the centre too.", "Densities of states are of both spins, and are converged to about 5%, except beside narrow peaks and in dips. Those at the Fermi level are averaged over about 0.1 eV, so beside a steep edge they take in its tail.", "The rest of the states lies in shells that aren't named, such as most elements' outer s, or in no orbital, as between the atoms. Most metals' empty p shells aren't projected on, so their neighbours' counts and shares take in part of that weight.", "The d shell of Sc is wide enough to take in part of the neighbours' states, so its weight in the filled states and at the Fermi level can be too high.", "These states are calculated without spin–orbit coupling, which would split In 5p.", "The remaining notes are on the crystal's structure and ground state.", "r²SCAN can give a metal moments that are too large, or that the real one lacks, and can choose the wrong order."], "structure": {"cell": {"a": 4.603, "b": 7.57, "c": 13.991}, "sites": [["Sc", "4g", 0, 0.3012, 0], ["Sc", "4i", 0, 0, 0.1506], ["Sc", "8l", 0, 0.2141, 0.342], ["In", "2b", 0, 0.5, 0.5], ["Ga", "4j", 0.5, 0, 0.3062]], "relaxed_in": "r²SCAN", "starting_structure": "a calculated one from the Alexandria database"}, "values": {"filled_shells": {"Sc 3d": {"electrons_per_atom": 1.8, "centre_eV": -1.13, "lower_mark_eV": -3.6, "upper_mark_eV": -0.2}, "In 5s": {"electrons_per_atom": 1.2, "centre_eV": -6.03, "lower_mark_eV": -6.8, "upper_mark_eV": -4.1}, "In 5p": {"electrons_per_atom": 3.0, "centre_eV": -1.97, "lower_mark_eV": -3.5, "upper_mark_eV": -0.8}, "Ga 4s": {"electrons_per_atom": 1.3, "centre_eV": -6.54, "lower_mark_eV": -7.3, "upper_mark_eV": -4.6}, "Ga 4p": {"electrons_per_atom": 2.9, "centre_eV": -2.0, "lower_mark_eV": -3.4, "upper_mark_eV": -0.9}}, "states_at_the_fermi_level_per_eV_per_atom": 0.58, "mean_states_per_eV_per_atom_in_ranges_from_the_fermi_level": {"−1.5 to 0 eV": 0.91, "−0.3 to 0 eV": 0.88, "0 to 0.3 eV": 0.57, "0 to 1.5 eV": 1.08}, "shares_at_the_fermi_level_percent": {"Sc 3d": 84, "Ga 4p": 4, "In 5p": 2, "the rest": 9}, "states_at_the_fermi_level_per_eV_per_atom_of_its_element": {"Sc 3d": 0.67, "In 5s": 0.008, "In 5p": 0.15, "Ga 4s": 0.009, "Ga 4p": 0.14}}, "ground_state": {"method": "r²SCAN", "program": "our DFT code", "energy_above_hull_meV_per_atom": 82, "magnetic_order": "antiferromagnetic"}, "notes_on_the_results": {"notes": ["Within 1.5 eV of the Fermi level the density of states, per eV and atom and averaged over about 0.1 eV, is highest (1.45) at +0.95 eV. Within 1.5 eV of the Fermi level it is lowest (0.53) at +0.10 eV."]}, "run_times": {"this_property": ["Our DFT code, r²SCAN single point with density of states (22 atoms, 120 k-points, 630-point k-mesh for the density of states, spin-polarised): 1.9 min on 16 vCPUs (AMD EPYC)."]}}